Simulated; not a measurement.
{"formula": "Ca3Pd4Si2", "space_group": "C2/m", "property": "electric field gradients and quadrupole couplings", "method": {"name": "r²SCAN", "program": "our DFT code", "known_error": "In our tests on 74 crystals, 83 quadrupole couplings of various elements lay typically 10% from the measured ones, and within 25% four times in five, though small ones can be far off."}, "notes": ["The gradients are for atoms at rest. Vzz is the tensor's principal value of largest size. A coupling is the size of eQVzz/h, for the isotope's tabulated quadrupole moment Q (Stone, IAEA, INDC(NDS)-0833, 2021). A site's number counts its element's sites in the structure's order."], "caution": "Some of these results are doubtful; see the notes after them.", "values": {"sites": {"Ca1": {"Vzz_1e21_V_per_m2": 1.81, "asymmetry": 0.71, "Vzz_axis": "at 79° to its shortest bond (to Pd)", "isotope": "43Ca", "quadrupole_coupling_size_MHz": 1.78, "highest_NQR_line_MHz": 0.361}, "Ca2": {"Vzz_1e21_V_per_m2": -1.15, "asymmetry": 0.96, "Vzz_axis": "towards a neighbouring Si", "isotope": "43Ca", "quadrupole_coupling_size_MHz": 1.13, "highest_NQR_line_MHz": 0.219}, "Pd1": {"Vzz_1e21_V_per_m2": 5.72, "asymmetry": 0.59, "isotope": "105Pd", "quadrupole_coupling_size_MHz": 91.3, "highest_NQR_line_MHz": 25.8}, "Pd2": {"Vzz_1e21_V_per_m2": 9.54, "asymmetry": 0.68, "isotope": "105Pd", "quadrupole_coupling_size_MHz": 152, "highest_NQR_line_MHz": 42.5}, "Si": {"Vzz_1e21_V_per_m2": 2.17, "asymmetry": 0.36}}}, "structure": {"cell": {"a": 10.842, "b": 4.192, "c": 8.8, "beta": 111.92}, "sites": [["Ca", "2a", 0, 0, 0], ["Ca", "4i", 0.3768, 0, 0.3033], ["Pd", "4i", 0.153, 0, 0.433], ["Pd", "4i", 0.2829, 0, 0.9247], ["Si", "4i", 0.3431, 0, 0.6951]], "relaxed_in": "r²SCAN", "starting_structure": "a calculated one from the Alexandria database"}, "ground_state": {"method": "r²SCAN", "program": "our DFT code", "energy_above_hull_meV_per_atom": 74, "magnetic_order": "none"}, "notes_on_the_results": {"notes": ["The gradient at Pd1 and Pd2 is what is left of large parts that cancel. In our repeats of gradients over 0.3 × 10²¹ V/m² that passed our other checks, our DFT code's and VASP's sizes differed by over a quarter at 3 of 36 sites of Pd and 12 of 55 of Pt.", "At Pd1, Pd2 and Si, a coarser mesh of k-points may change the gradient by up to a quarter, or by 0.04 × 10²¹ V/m² where it is small.", "Where the asymmetry is near 1, Vzz's sign and axis say little."]}, "run_times": {"this_property": ["Our DFT code, r²SCAN single point with electric field gradients, 2 runs (9 atoms): 9 s (1,152 k-points) and 47 s (2,304 k-points) on 16 vCPUs."]}}